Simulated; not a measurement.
{"formula": "BiInS3", "space_group": "Pnma", "property": "point defect", "of": {"defect": "S on Bi's site"}, "method": {"name": "HSE06 supercell at one k-point, with the atoms held where r²SCAN+rVV10 left them after a search in PBEsol, and corrected for its size", "program": "VASP 6.6.1, with our DFT code for the band gap and the permittivities, and pydefect 0.10.1 for the correction", "known_error": "This sort of defect wasn't checked systematically, but donors' levels deeper than 0.1 eV were 0.3 eV from measured ones on average, and anion vacancies' 0.5 eV."}, "notes": ["Charges from +1 to −1 were calculated, in a supercell of 60 atoms whose images lie 10.1 Å apart. There, at one mean-value k-point, away from Γ, VASP relaxed nine defect structures with PBEsol, and then, with r²SCAN+rVV10, the best at each charge that the defect held. A relaxation stops, often at its first step in the second functional, once it is predicted to gain under 4 meV more in the first or 8 meV in the second, and that gain is counted. One that runs out of steps may have up to 50 meV left. The size correction (after Kumagai and Oba) uses a static permittivity of 18 to 35 by axis.", "The remaining notes are on the crystal's structure and ground state.", "Without spin–orbit coupling, the gap in r²SCAN+rVV10 of a compound of Pb, Bi or Po can be far wider than the real one, as it is in PbTe and Bi₂Te₃.", "With spin–orbit coupling a gap in r²SCAN+rVV10 is usually too narrow, so it needn't be nearer the real one than the gap without."], "caution": "Some of these results are doubtful; see the notes after them.", "structure": {"cell": {"a": 9.333, "b": 3.903, "c": 13.11}, "sites": [["Bi", "4c", 0.0166, 0.25, 0.155], ["In", "4c", 0.1571, 0.25, 0.5428], ["S", "4c", 0.1605, 0.25, 0.9776], ["S", "4c", 0.3053, 0.25, 0.7095], ["S", "4c", 0.4965, 0.25, 0.1153]], "relaxed_in": "r²SCAN+rVV10", "starting_structure": "a calculated one from the Alexandria database"}, "values": {"host_band_gap_eV": 2.17, "stable_charges": [1, -1], "transition_levels": [{"charges": "+1/-1", "above_valence_band_eV": 1.21, "below_conduction_band_eV": 0.96}]}, "ground_state": {"method": "r²SCAN+rVV10", "program": "our DFT code", "energy_above_hull_meV_per_atom": 0, "magnetic_order": "none"}, "notes_on_the_results": {"notes": ["VASP then ran HSE06 on three of the defect's structures and on the perfect cell, with the atoms held. Those are the states that were stable in r²SCAN or might become so, and the hybrid hasn't tested any other charge. The valence-band top is the perfect cell's highest level, moved by r²SCAN's step from its k-point to the true top, and the gap of 2.2 eV is HSE06's by our DFT code. These values leave out spin–orbit coupling, which narrows the ground state's gap by 0.32 eV.", "As the Fermi level rises through the gap, the defect's charge goes from +1 to −1. (+1/−1) lies 1.21 eV above the valence-band top and 0.96 eV below the conduction-band bottom. It takes more than one electron at once (negative U), and there the charge 0 lies 0.14 eV higher.", "Counting from the valence-band top, the study from r²SCAN+rVV10's energies, in the same gap, has (+1/−1) at 1.14 eV.", "At a charge of +1, it has 3 S at 2.10 Å, where Bi had 6 S at 2.66 to 3.09 Å (of which 3 S are now 3.32 to 3.40 Å away), and lies 0.6 Å off the site. At a charge of −1, it has 3 S at 2.06 to 3.24 Å, where Bi had 6 S at 2.66 to 3.09 Å (of which 3 S are now 3.27 to 3.34 Å away), and lies 0.6 Å off the site.", "Places off the site weren't searched at a charge of +1, and so small an ion may lie lower at one. Only the nearest neighbours are listed, so longer bonds may be left out.", "The remaining notes are on the crystal's structure and ground state.", "Learned potentials relaxed some other structures of this formula and put them higher, and DFT didn't calculate them, so one may still be lower."]}, "run_times": {"this_property": ["Our DFT code, r²SCAN single point, 2 runs (20 atoms): 10 s (20 k-points) and 20 s (84 k-points) on 4 vCPUs (AMD EPYC).", "Our DFT code, r²SCAN single point with band energies, 2 runs (20 atoms, 20 k-points): 10 s (bands at 32 k-points) and 13 s (bands at 67 k-points) on 16 vCPUs (AMD EPYC).", "Our DFT code, r²SCAN single point with band energies, 3 runs (20 atoms): from 15 s (20 k-points, bands at 10 k-points) to 16 s (20 k-points, bands at 17 k-points) on 4 vCPUs (AMD EPYC), summing to 46 s.", "Our DFT code, HSE06 single point with band energies (20 atoms, 24 k-points, bands at 3 k-points): 90 s on 32 vCPUs (AMD EPYC).", "Our DFT code, r²SCAN DFPT Γ-point phonons, permittivity and Born charges with their ground state (20 atoms, 36 k-points, further k-points of its own for the field's response): 70 s on 16 vCPUs (AMD EPYC).", "pydefect, finite-size charge corrections, 10 runs: 2 to 3 s each on 4 vCPUs (AMD EPYC), summing to 24 s.", "Its runs, timed or not, include those on the perfect crystal, and the semilocal search for the defect's structures."]}}